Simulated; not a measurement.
{"formula": "In2Sb3", "space_group": "R-3m", "property": "relaxed structure and formation energy", "method": {"name": "r²SCAN+rVV10", "program": "dft"}, "notes": ["A learned potential took the relaxation's first steps, and DFT finished it. No distortion of lower symmetry was looked for, except any that an order of spins or orbitals brings, so the crystal may be unstable against one.", "The values with spin–orbit coupling rest on a further run, with no atom moved. All the others leave it out.", "The hull is built from a list of measured and predicted phases of these elements, in the same method. Most of those were relaxed by a learned potential and then loosely by DFT, which in a few left the potential's cell as it was.", "The states at the Fermi level are averaged over about 0.1 eV.", "A label such as Sb1 counts that element's sites, in the structure's order.", "The formation energy is relative to fcc In and rhombohedral Sb.", "Our list of phases has no other structure of this formula, so none was compared."], "values": {"formation_energy_eV_per_atom": -0.052, "energy_above_hull_meV_per_atom": 108, "cohesive_energy_eV_per_atom": 2.79, "band_gap_eV": 0.0, "states_at_fermi_level_per_eV_per_atom": 0.38, "unenhanced_sommerfeld_coefficient_mJ_per_K2_per_mol_of_atoms": 0.9, "density_g_per_cm3": 6.89, "volume_Å3_per_atom": 28.69, "magnetic_order": "none", "formation_energy_with_spin_orbit_eV_per_atom": -0.052, "band_gap_with_spin_orbit_eV": 0.0, "states_at_fermi_level_with_spin_orbit_per_eV_per_atom": 0.39, "dimensions_of_bonding": 3, "is_polar": false, "nearest_neighbours_Å": {"Sb–Sb": 2.98, "In–Sb": 2.99}, "neighbours": {"In": "6 Sb (3 at 2.99 and 3 at 3.18 Å) [octahedron, angles 86 to 93°]", "Sb1": "6 In at 2.99 Å [octahedron]", "Sb2": "3 Sb at 2.98 Å and 3 In at 3.18 Å"}, "lowest_mixture_of_other_formulas": [{"formula": "InSb", "space_group": "F-43m", "share_of_atoms": 0.8, "formation_energy_eV_per_atom": -0.201, "structure_is_from": "the Materials Project"}, {"formula": "Sb", "share_of_atoms": 0.2}], "energy_above_that_mixture_meV_per_atom": 108}, "structure": {"cell": {"a": 4.325, "c": 26.559}, "sites": [["In", "6c", 0, 0, 0.3952], ["Sb", "3a", 0, 0, 0], ["Sb", "6c", 0, 0, 0.1972]], "relaxed_in": "r²SCAN+rVV10", "before_relaxation": {"source": "a calculated one from the Alexandria database", "space_group": "R-3m", "cell": {"a": 4.397, "c": 26.894}, "sites": [["In", "6c", 0, 0, 0.3947], ["Sb", "3a", 0, 0, 0], ["Sb", "6c", 0, 0, 0.1967]]}}, "notes_on_the_results": {"notes": ["No moments survive from a start with parallel spins."], "on_the_method": {"known_error": "On compounds with a large volume per atom in our tests, it missed measured formation enthalpies by 0.06 eV per atom and volumes by 1.7% on average. Its competing phases and elements may have used any of our builds. Put on one zero, their energies agreed within 0.13 meV per atom in nine of ten, but about one magnetic run in fifty ended in another state."}}, "run_times": {"relaxation_and_ground_state": ["The learned potential PET-MAD, first guess at the structure, which DFT may not use (5 atoms): 12 s on 4 vCPUs (AMD EPYC).", "r²SCAN+rVV10 single point, 4 runs (5 atoms): from 8 s (81 k-points, spin-polarised) to 14 s (256 k-points, spin-polarised, light settings) on 4 vCPUs (Intel Xeon), summing to 44 s.", "r²SCAN+rVV10 relaxation, 2 runs (5 atoms): 7 s (722 k-points, 4 steps) and 8 s (338 k-points, 5 steps) on 16 vCPUs (Intel Xeon).", "r²SCAN+rVV10 single point with band energies (5 atoms, 392 k-points, bands at 156 k-points): 14 s on 4 vCPUs (Intel Xeon).", "r²SCAN+rVV10 single point with density of states (5 atoms, 196 k-points, 1,568-point k-mesh for the density of states): 9 s on 4 vCPUs (Intel Xeon).", "r²SCAN+rVV10+SOC single point with density of states (5 atoms, 196 k-points, 1,568-point k-mesh for the density of states): 12 s on 16 vCPUs (Intel Xeon).", "Together these used 12 vCPU-minutes."]}}